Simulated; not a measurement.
{"formula": "YNi2Ga3", "space_group": "P6/mmm", "property": "Bader charges", "method": {"name": "r²SCAN, with Bader's analysis of the density", "program": "our DFT code", "known_error": "In our tests on over 100 crystals, our DFT code's and VASP's mean charges of an element differed by 0.01 e in the median, and by about 0.3 e at most, in perchlorates, where our DFT code's match a calculation with all the electrons."}, "notes": ["A Bader charge is not an oxidation state: in a salt it's usually smaller, and in an alloy it also counts how the atoms share the space.", "Our own script averages the atoms' charges, and gives any maximum of the density on a bond between two like atoms of a non-metal or metalloid to those atoms.", "Electrons between the atoms, as in an electride, count as an atom's unless the density has a maximum there."], "structure": {"cell": {"a": 5.181, "c": 3.966}, "sites": [["Y", "1a", 0, 0, 0], ["Ni", "2c", "1/3", "2/3", 0], ["Ga", "3g", 0.5, 0, 0.5]], "relaxed_in": "r²SCAN", "starting_structure": "a calculated one from the Alexandria database"}, "values": {"mean_charges_e": {"Y": 1.68, "Ni": -0.55, "Ga": -0.19}, "mean_basin_volumes_Å3": {"Y": 15.4, "Ni": 14.3, "Ga": 16.0}}, "ground_state": {"method": "r²SCAN", "program": "our DFT code", "energy_above_hull_meV_per_atom": 6, "magnetic_order": "none"}, "run_times": {"this_property": ["Our DFT code, r²SCAN single point with Bader charges (6 atoms, 1,300 k-points): 21 s on 4 vCPUs (AMD EPYC)."]}}